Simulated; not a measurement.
{"formula": "BaMg2Au2Sn2", "space_group": "R-3m", "property": "orbital make-up of the electronic states", "method": {"name": "r²SCAN, with Löwdin's projections of the states", "program": "our DFT code", "known_error": "In our tests on 61 crystals, our DFT code and VASP agreed within 0.05 eV on a centre and 1 point on a share nine times in ten, but another choice of orbitals often changes a share by 10 to 60% of itself, and typically moves a centre by 0.1 eV, or by 0.3 for an early metal's d and 0.7 for a metal's p."}, "notes": ["Our DFT code projects the states on free atoms' orbitals, made orthogonal by Löwdin's method, and our own script averages over energy, so counts and shares are approximate.", "A shell's centre is the mean energy of the middle 80% of its filled states, over all its element's atoms, and its marks are the means around their 10% and 90% points. Its count includes its share of the bonds, so a formally empty shell has one too.", "Energies are from the Fermi level, and states are counted down to −12 eV, or −17 for Ba 5p, Sn 5s and Sn 5p. A shell may have gaps between its marks, so its centre is a mean and needn't be a level. Weight in a distant band can pull a mark far out, and the centre too.", "Densities of states are of both spins, and are converged to about 5%, except beside narrow peaks and in dips. Those at the Fermi level are averaged over about 0.1 eV, so beside a steep edge they take in its tail.", "The rest of the states lies in shells that aren't named, such as most elements' outer s, or in no orbital, as between the atoms. Most metals' empty p shells aren't projected on, so their neighbours' counts and shares take in part of that weight.", "The empty d shell of Ba is projected on for the shares, and not for the counts.", "The d shell of Ba is wide enough to take in part of the neighbours' states, so its weight at the Fermi level can be too high.", "These states are calculated without spin–orbit coupling, which would split Au 5d, Ba 5p and Sn 5p."], "structure": {"cell": {"a": 4.681, "c": 27.774}, "sites": [["Ba", "3a", 0, 0, 0], ["Mg", "6c", 0, 0, 0.1386], ["Au", "6c", 0, 0, 0.4419], ["Sn", "6c", 0, 0, 0.2497]], "relaxed_in": "r²SCAN", "starting_structure": "a calculated one from the Alexandria database"}, "values": {"filled_shells": {"Ba 5p": {"electrons_per_atom": 6.0, "centre_eV": -14.15, "lower_mark_eV": -14.3, "upper_mark_eV": -14.0}, "Au 5d": {"electrons_per_atom": 9.7, "centre_eV": -5.02, "lower_mark_eV": -5.8, "upper_mark_eV": -3.8}, "Sn 5s": {"electrons_per_atom": 1.7, "centre_eV": -7.53, "lower_mark_eV": -9.2, "upper_mark_eV": -3.1}, "Sn 5p": {"electrons_per_atom": 3.8, "centre_eV": -2.58, "lower_mark_eV": -6.0, "upper_mark_eV": -0.7}}, "states_at_the_fermi_level_per_eV_per_atom": 0.26, "mean_states_per_eV_per_atom_in_ranges_from_the_fermi_level": {"−1.5 to 0 eV": 0.41, "−0.3 to 0 eV": 0.28, "0 to 0.3 eV": 0.25, "0 to 1.5 eV": 0.26}, "shares_at_the_fermi_level_percent": {"Sn 5p": 37, "Ba 5d": 28, "Au 5d": 5, "Sn 5s": 1, "the rest": 28}, "states_at_the_fermi_level_per_eV_per_atom_of_its_element": {"Ba 5d": 0.51, "Au 5d": 0.047, "Sn 5s": 0.012, "Sn 5p": 0.34}}, "ground_state": {"method": "r²SCAN", "program": "our DFT code", "energy_above_hull_meV_per_atom": 52, "magnetic_order": "none"}, "notes_on_the_results": {"notes": ["Within 1.5 eV of the Fermi level the density of states, per eV and atom and averaged over about 0.1 eV, is highest (0.73) at −1.30 eV. It stays above half of that from −1.78 to −0.88 eV, which reaches beyond those 1.5 eV. Within 1.5 eV of the Fermi level it is lowest (0.20) at −0.55 eV."]}, "run_times": {"this_property": ["Our DFT code, r²SCAN single point with density of states, 2 runs (7 atoms, 9×9×9 k-mesh, 16×16×16 k-mesh for the density of states): 20 to 31 s each on 16 vCPUs (AMD EPYC).", "Of these, the runs added for the analysis of the shells (methods run: r²SCAN) used 8.3 vCPU-minutes.", "Of these, the runs added for the analysis of the Fermi level (methods run: r²SCAN) used 5.3 vCPU-minutes.", "A calculation may also rest on runs that weren't added for it."]}}